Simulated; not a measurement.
{"formula": "Re2C", "space_group": "P6_3/mmc", "property": "the elastic constants, and the bulk, shear and Young's moduli", "method": {"name": "small strains, starting from the crystal as relaxed in PBEsol", "program": "our DFT code", "run_in": "PBEsol", "as_run": ["Our DFT code strained the relaxed crystal, in PBEsol."], "in_general": "The cell is strained slightly along each independent direction, its atoms are relaxed, and the elastic constants are read from the stresses, in the ground state's own method and magnetic order. The moduli are Hill's means for a dense polycrystal at 0 K. They say how a perfect crystal gives at first, and nothing of when it yields or breaks. Our DFT code, VASP or ABINIT gives the forces and stresses, and our own scripts fit the constants to them. Outside our DFT code they also relax the atoms, and they correct VASP's stress for its cutoff."}, "notes": ["Our DFT code strained the relaxed crystal, in PBEsol."], "structure": {"cell": {"a": 2.834, "c": 9.826}, "sites": [["Re", "4f", "1/3", "2/3", 0.6084], ["C", "2c", "1/3", "2/3", 0.25]], "relaxed_in": "PBEsol", "starting_structure": "a calculated one from the Materials Project"}, "values": {"bulk_modulus_in_GPa": 430, "shear_modulus_in_GPa": 283, "Young's_modulus_in_GPa": 697}, "notes_on_the_results": {"notes": ["Elastic constants in GPa (atoms relaxed under strains of about 2%, x along a and y in the plane of a and b): C₁₁ = 772, C₁₂ = 241, C₁₃ = 218, C₃₃ = 992, C₄₄ = 270.", "A polycrystal, by Hill's mean: bulk modulus 430 GPa, shear modulus 283 GPa, Young's modulus 697 GPa, Poisson's ratio 0.23."]}, "run_times": {"this_calculation": ["Our DFT code, PBEsol relaxation in a fixed cell for the elastic constants, 4 runs (6 atoms, 4,032 k-points): from 6 s (3 steps) to 70 s (5 steps) on 16 vCPUs, summing to 1.8 min."]}}